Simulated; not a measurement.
{"series": "Responses to fields and strains: AlN with 8 X on cation sites and 8 Ge on cation sites, in a cell of 48 formula units, stress-free", "what_changes": "the element X", "about": "These values are gathered from the members' own records, and the series may have further members that aren't given here. A pair of members is compared in the methods that have both. The methods disagree on it if two put it in opposite orders, each by more than any stated margin, and it's otherwise too close to tell if one is within that margin. Signs are counted likewise. A percentage is null where the mean size is within the margin. Agreement between methods doesn't show that they're right.", "quantities": [{"quantity": "the wurtzite phase's static permittivity along c", "methods_and_checks": ["DFT, for one domain at 0 K, from structures that the learned potential PET-MAD proposed. Each functional has its own relaxations. Against measurements, the static permittivity of stress-free cells in r²SCAN+rVV10 had errors of −35 to +15% (9 values) in AlN and its alloys."], "members": [{"member": "Be", "r²SCAN+rVV10": 10.0, "r²SCAN": 10.05, "PBEsol": 10.64, "LDA": 10.32, "HSE06": 9.93}, {"member": "Mg", "r²SCAN+rVV10": 9.46, "r²SCAN": 9.49, "PBEsol": 10.17, "LDA": 9.87, "HSE06": 9.39}, {"member": "Ca", "r²SCAN+rVV10": 10.47, "r²SCAN": 10.57, "PBEsol": 11.21, "LDA": 10.88, "HSE06": 10.43}, {"member": "Sr", "note": "No value in r²SCAN+rVV10. It had 1 of its 24 columns turn over."}, {"member": "Zn", "r²SCAN+rVV10": 9.82, "r²SCAN": 9.87, "PBEsol": 10.54, "LDA": 10.2, "HSE06": 9.72}], "agreement": {"margin": 0.05, "all methods": {"on_each_member's_sign": {"agree": 4, "disagree": 0}, "on_each_pair's_order": {"agree": 6, "disagree": 0}}, "r²SCAN against r²SCAN+rVV10": {"on_each_member's_sign": {"agree": 4, "disagree": 0}, "on_each_pair's_order": {"agree": 6, "disagree": 0}, "mean_difference": 0.0575, "mean_absolute_difference_as_percent_of_the_mean_size": 0.6, "mean_absolute_difference_in_changes_between_members_as_percent_of_their_mean_size": 6.5}, "PBEsol against r²SCAN+rVV10": {"on_each_member's_sign": {"agree": 4, "disagree": 0}, "on_each_pair's_order": {"agree": 6, "disagree": 0}, "mean_difference": 0.702, "mean_absolute_difference_as_percent_of_the_mean_size": 7.1, "mean_absolute_difference_in_changes_between_members_as_percent_of_their_mean_size": 9.7}, "LDA against r²SCAN+rVV10": {"on_each_member's_sign": {"agree": 4, "disagree": 0}, "on_each_pair's_order": {"agree": 6, "disagree": 0}, "mean_difference": 0.38, "mean_absolute_difference_as_percent_of_the_mean_size": 3.8, "mean_absolute_difference_in_changes_between_members_as_percent_of_their_mean_size": 9.3}, "HSE06 against r²SCAN+rVV10": {"on_each_member's_sign": {"agree": 4, "disagree": 0}, "on_each_pair's_order": {"agree": 6, "disagree": 0}, "mean_difference": -0.07, "mean_absolute_difference_as_percent_of_the_mean_size": 0.7, "mean_absolute_difference_in_changes_between_members_as_percent_of_their_mean_size": 5.6}}}, {"quantity": "the wurtzite phase's e33, in C/m²", "methods_and_checks": ["DFT, for one domain at 0 K, from structures that the learned potential PET-MAD proposed. Each functional has its own relaxations. Against measurements, the constants e of stress-free cells in r²SCAN+rVV10 had errors of −13 to +24% (14 values) in AlN and its alloys."], "members": [{"member": "Be", "r²SCAN+rVV10": 1.16, "r²SCAN": 1.1, "PBEsol": 1.26, "LDA": 1.33, "HSE06": 1.19}, {"member": "Mg", "r²SCAN+rVV10": 1.34, "r²SCAN": 1.28, "PBEsol": 1.38, "LDA": 1.45, "HSE06": 1.34}, {"member": "Ca", "r²SCAN+rVV10": 1.16, "r²SCAN": 1.09, "PBEsol": 1.24, "LDA": 1.33, "HSE06": 1.11}, {"member": "Sr", "note": "No value in r²SCAN+rVV10. It had 1 of its 24 columns turn over."}, {"member": "Zn", "r²SCAN+rVV10": 1.11, "r²SCAN": 1.06, "PBEsol": 1.16, "LDA": 1.22, "HSE06": 1.12}], "agreement": {"margin": 0.015, "all methods": {"on_each_member's_sign": {"agree": 4, "disagree": 0}, "on_each_pair's_order": {"agree": 4, "disagree": 0, "too_close_to_tell": 2}}, "r²SCAN against r²SCAN+rVV10": {"on_each_member's_sign": {"agree": 4, "disagree": 0}, "on_each_pair's_order": {"agree": 5, "disagree": 0, "too_close_to_tell": 1}, "mean_difference": -0.06, "mean_absolute_difference_as_percent_of_the_mean_size": 5.0, "mean_absolute_difference_in_changes_between_members_as_percent_of_their_mean_size": 8.7}, "PBEsol against r²SCAN+rVV10": {"on_each_member's_sign": {"agree": 4, "disagree": 0}, "on_each_pair's_order": {"agree": 5, "disagree": 0, "too_close_to_tell": 1}, "mean_difference": 0.0675, "mean_absolute_difference_as_percent_of_the_mean_size": 5.7, "mean_absolute_difference_in_changes_between_members_as_percent_of_their_mean_size": 30.4}, "LDA against r²SCAN+rVV10": {"on_each_member's_sign": {"agree": 4, "disagree": 0}, "on_each_pair's_order": {"agree": 5, "disagree": 0, "too_close_to_tell": 1}, "mean_difference": 0.14, "mean_absolute_difference_as_percent_of_the_mean_size": 11.7, "mean_absolute_difference_in_changes_between_members_as_percent_of_their_mean_size": 34.8}, "HSE06 against r²SCAN+rVV10": {"on_each_member's_sign": {"agree": 4, "disagree": 0}, "on_each_pair's_order": {"agree": 4, "disagree": 0, "too_close_to_tell": 2}, "mean_difference": -0.0025, "mean_absolute_difference_as_percent_of_the_mean_size": 1.9, "mean_absolute_difference_in_changes_between_members_as_percent_of_their_mean_size": 36.2}}}, {"quantity": "the wurtzite phase's d33 with its plane clamped, in pm/V", "methods_and_checks": ["DFT, for one domain at 0 K, from structures that the learned potential PET-MAD proposed. Each functional has its own relaxations. Against measurements, the constants d of stress-free cells in r²SCAN+rVV10 had errors of −22 to +28% (9 values) in AlN and its alloys."], "members": [{"member": "Be", "r²SCAN+rVV10": 2.98, "r²SCAN": 2.84, "PBEsol": 3.48, "LDA": 3.51, "HSE06": 3.08}, {"member": "Mg", "r²SCAN+rVV10": 3.89, "r²SCAN": 3.75, "PBEsol": 4.36, "LDA": 4.36, "HSE06": 3.92}, {"member": "Ca", "r²SCAN+rVV10": 3.94, "r²SCAN": 3.72, "PBEsol": 4.55, "LDA": 4.65, "HSE06": 3.81}, {"member": "Sr", "note": "No value in r²SCAN+rVV10. It had 1 of its 24 columns turn over."}, {"member": "Zn", "r²SCAN+rVV10": 2.92, "r²SCAN": 2.79, "PBEsol": 3.26, "LDA": 3.25, "HSE06": 2.98}], "agreement": {"margin": 0.05, "all methods": {"on_each_member's_sign": {"agree": 4, "disagree": 0}, "on_each_pair's_order": {"agree": 4, "disagree": 1, "too_close_to_tell": 1}}, "r²SCAN against r²SCAN+rVV10": {"on_each_member's_sign": {"agree": 4, "disagree": 0}, "on_each_pair's_order": {"agree": 4, "disagree": 0, "too_close_to_tell": 2}, "mean_difference": -0.157, "mean_absolute_difference_as_percent_of_the_mean_size": 4.6, "mean_absolute_difference_in_changes_between_members_as_percent_of_their_mean_size": 6.8}, "PBEsol against r²SCAN+rVV10": {"on_each_member's_sign": {"agree": 4, "disagree": 0}, "on_each_pair's_order": {"agree": 5, "disagree": 0, "too_close_to_tell": 1}, "mean_difference": 0.48, "mean_absolute_difference_as_percent_of_the_mean_size": 14.0, "mean_absolute_difference_in_changes_between_members_as_percent_of_their_mean_size": 21.2}, "LDA against r²SCAN+rVV10": {"on_each_member's_sign": {"agree": 4, "disagree": 0}, "on_each_pair's_order": {"agree": 5, "disagree": 0, "too_close_to_tell": 1}, "mean_difference": 0.51, "mean_absolute_difference_as_percent_of_the_mean_size": 14.9, "mean_absolute_difference_in_changes_between_members_as_percent_of_their_mean_size": 30.2}, "HSE06 against r²SCAN+rVV10": {"on_each_member's_sign": {"agree": 4, "disagree": 0}, "on_each_pair's_order": {"agree": 5, "disagree": 0, "too_close_to_tell": 1}, "mean_difference": 0.015, "mean_absolute_difference_as_percent_of_the_mean_size": 2.3, "mean_absolute_difference_in_changes_between_members_as_percent_of_their_mean_size": 18.1}}}, {"quantity": "the wurtzite phase's thickness coupling kt², in %", "methods_and_checks": ["DFT, for one domain at 0 K, from structures that the learned potential PET-MAD proposed. Each functional has its own relaxations. Against measurements, the coupling of stress-free cells in r²SCAN+rVV10 had errors of −4 to +94% (7 values) in AlN and its alloys."], "members": [{"member": "Be", "r²SCAN+rVV10": 3.7, "r²SCAN": 3.4, "PBEsol": 4.4, "LDA": 4.9, "HSE06": 4.0}, {"member": "Mg", "r²SCAN+rVV10": 5.8, "r²SCAN": 5.4, "PBEsol": 6.3, "LDA": 6.8, "HSE06": 6.0}, {"member": "Ca", "r²SCAN+rVV10": 4.7, "r²SCAN": 4.1, "PBEsol": 5.4, "LDA": 6.0, "HSE06": 4.4}, {"member": "Sr", "note": "No value in r²SCAN+rVV10. It had 1 of its 24 columns turn over."}, {"member": "Zn", "r²SCAN+rVV10": 3.6, "r²SCAN": 3.3, "PBEsol": 3.9, "LDA": 4.2, "HSE06": 3.7}], "agreement": {"margin": 0.15, "all methods": {"on_each_member's_sign": {"agree": 4, "disagree": 0}, "on_each_pair's_order": {"agree": 5, "disagree": 0, "too_close_to_tell": 1}}, "r²SCAN against r²SCAN+rVV10": {"on_each_member's_sign": {"agree": 4, "disagree": 0}, "on_each_pair's_order": {"agree": 5, "disagree": 0, "too_close_to_tell": 1}, "mean_difference": -0.4, "mean_absolute_difference_as_percent_of_the_mean_size": 9.0, "mean_absolute_difference_in_changes_between_members_as_percent_of_their_mean_size": 13.2}, "PBEsol against r²SCAN+rVV10": {"on_each_member's_sign": {"agree": 4, "disagree": 0}, "on_each_pair's_order": {"agree": 5, "disagree": 0, "too_close_to_tell": 1}, "mean_difference": 0.55, "mean_absolute_difference_as_percent_of_the_mean_size": 12.4, "mean_absolute_difference_in_changes_between_members_as_percent_of_their_mean_size": 18.4}, "LDA against r²SCAN+rVV10": {"on_each_member's_sign": {"agree": 4, "disagree": 0}, "on_each_pair's_order": {"agree": 5, "disagree": 0, "too_close_to_tell": 1}, "mean_difference": 1.02, "mean_absolute_difference_as_percent_of_the_mean_size": 23.0, "mean_absolute_difference_in_changes_between_members_as_percent_of_their_mean_size": 30.3}, "HSE06 against r²SCAN+rVV10": {"on_each_member's_sign": {"agree": 4, "disagree": 0}, "on_each_pair's_order": {"agree": 5, "disagree": 0, "too_close_to_tell": 1}, "mean_difference": 0.075, "mean_absolute_difference_as_percent_of_the_mean_size": 5.1, "mean_absolute_difference_in_changes_between_members_as_percent_of_their_mean_size": 25.0}}}, {"quantity": "the wurtzite phase's C33, in GPa", "methods_and_checks": ["DFT, for one domain at 0 K, from structures that the learned potential PET-MAD proposed. Each functional has its own relaxations. Against measurements, the stiffness of stress-free cells in r²SCAN+rVV10 had errors of −16 to +14% (19 values) in AlN and its alloys."], "members": [{"member": "Be", "r²SCAN+rVV10": 389.0, "r²SCAN": 386.0, "PBEsol": 362.0, "LDA": 380.0, "HSE06": 385.0}, {"member": "Mg", "r²SCAN+rVV10": 344.0, "r²SCAN": 343.0, "PBEsol": 318.0, "LDA": 334.0, "HSE06": 342.0}, {"member": "Ca", "r²SCAN+rVV10": 294.0, "r²SCAN": 292.0, "PBEsol": 272.0, "LDA": 286.0, "HSE06": 292.0}, {"member": "Sr", "note": "No value in r²SCAN+rVV10. It had 1 of its 24 columns turn over."}, {"member": "Zn", "r²SCAN+rVV10": 381.0, "r²SCAN": 378.0, "PBEsol": 355.0, "LDA": 376.0, "HSE06": 376.0}], "agreement": {"margin": 1.5, "all methods": {"on_each_member's_sign": {"agree": 4, "disagree": 0}, "on_each_pair's_order": {"agree": 6, "disagree": 0}}, "r²SCAN against r²SCAN+rVV10": {"on_each_member's_sign": {"agree": 4, "disagree": 0}, "on_each_pair's_order": {"agree": 6, "disagree": 0}, "mean_difference": -2.25, "mean_absolute_difference_as_percent_of_the_mean_size": 0.6, "mean_absolute_difference_in_changes_between_members_as_percent_of_their_mean_size": 2.2}, "PBEsol against r²SCAN+rVV10": {"on_each_member's_sign": {"agree": 4, "disagree": 0}, "on_each_pair's_order": {"agree": 6, "disagree": 0}, "mean_difference": -25.2, "mean_absolute_difference_as_percent_of_the_mean_size": 7.2, "mean_absolute_difference_in_changes_between_members_as_percent_of_their_mean_size": 4.7}, "LDA against r²SCAN+rVV10": {"on_each_member's_sign": {"agree": 4, "disagree": 0}, "on_each_pair's_order": {"agree": 6, "disagree": 0}, "mean_difference": -8.0, "mean_absolute_difference_as_percent_of_the_mean_size": 2.3, "mean_absolute_difference_in_changes_between_members_as_percent_of_their_mean_size": 5.0}, "HSE06 against r²SCAN+rVV10": {"on_each_member's_sign": {"agree": 4, "disagree": 0}, "on_each_pair's_order": {"agree": 6, "disagree": 0}, "mean_difference": -3.25, "mean_absolute_difference_as_percent_of_the_mean_size": 0.9, "mean_absolute_difference_in_changes_between_members_as_percent_of_their_mean_size": 3.4}}}]}